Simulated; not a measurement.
{"formula": "TiV4Al", "space_group": "Cmmm", "property": "magnetocrystalline anisotropy and orbital moments", "method": {"name": "r²SCAN with spin–orbit coupling, in the projected form, by second variation, summed by tetrahedra", "program": "dft", "known_error": "On 20 ferromagnetic metals in our tests, given their measured structures and orders, it had the measured easy direction for 16 and the anisotropy constant within a factor of two for 10, but another order can reverse its sign. r²SCAN has no unique form for spins that can tilt. On 60 random magnets with small cells, in the DFT code but with smearing, older PAW data and coarser k-meshes, the spin–orbit part in its multicollinear form, which we trust less, differed from the projected form's by a median of 21%, and had the other sign for 6. In the projected form, second variation came within 10% of self-consistent runs for 56 of the 58 of those that had both."}, "notes": ["The anisotropy is for 0 K, and includes the dipolar energy. We haven't tested the orbital moments against measurements.", "The remaining notes are on the crystal's structure and ground state.", "r²SCAN can give a metal moments that are too large, or that the real one lacks, and can choose the wrong order.", "r²SCAN's large moments on V made several metals' volumes over 5% too large in our tests."], "structure": {"cell": {"a": 4.37, "b": 9.288, "c": 4.376}, "sites": [["Ti", "2a", 0, 0, 0], ["V", "4i", 0, 0.3176, 0], ["V", "4j", 0, 0.1729, 0.5], ["Al", "2c", 0.5, 0, 0.5]], "relaxed_in": "r²SCAN", "starting_structure": "a calculated one from the Alexandria database"}, "values": {"anisotropy_constant_MJ_per_m3": 0.033, "anisotropy_energy_meV_per_magnetic_atom": 0.0046, "easy_axis": "a", "hard_axis": "c", "direction_is_clear_of_the_k_point_error": true, "orbital_moments_μB": {"spins along a": {"V1": -0.014, "V2": -0.017}, "spins along b": {"V1": -0.012, "V2": -0.018}}}, "ground_state": {"method": "r²SCAN", "program": "dft", "energy_above_hull_meV_per_atom": 62, "magnetic_order": "antiferromagnetic"}, "notes_on_the_results": {"notes": ["In the calculated order, spins are parallel out to 2.52 Å, and opposed in all of the V1–V2 pairs at 2.57 Å and in none of the V2–V2 pairs at 2.61 Å. An element's sites are numbered as they come in the structure. The real crystal's pattern can be another.", "Spin–orbit coupling is added to the collinear state by second variation. In r²SCAN the spin moments within atomic spheres are V1 ±1.03, V2 ±1.56 μB.", "The easiest direction is a. Spins along b cost 0.0046 meV per magnetic atom more, and along c, the hardest, 0.0321. The barrier between the first two is K = 0.0335 MJ/m³, to within about 0.0026 from the k-points and how they are summed.", "In meV per magnetic atom, the energy along b less that along a is made of −0.0057 from spin–orbit coupling in second variation with smearing, +0.0003 from removing the smearing and +0.0101 from the dipolar fields between the atoms (without a sample's shape). Half the change in each element's spin–orbit energy is Ti −0.0008, V −0.0046, Al −0.0004. That splits what two elements cause together equally between them, and would add up to the first part if second order were exact.", "Orbital moments are means over a site's atoms, projected on orthogonalised (Löwdin) atomic orbitals, in second variation, and positive where parallel to the atom's spin.", "The dipolar part is summed over the spin density of the run without spin–orbit coupling. It leaves out each atom's field on itself, taking an atom to be all the points that lie nearest to it. With touching spheres as the atoms, it would be +0.0100 meV per magnetic atom, in place of +0.0101.", "In its projected form, r²SCAN sees the spin density only along the direction that is being tested, so a tilt of the spins away from that direction has no exchange field.", "The finest k-mesh has 1,728 points. The directions' energies are summed on it by tetrahedra, which have no smearing but converge more slowly with the k-mesh. The density, the spin and orbital moments and the elements' shares have a Gaussian smearing of 0.1 eV. The PAW data and the cutoff, of 429 eV, are the defaults of the DFT code."]}, "run_times": {"this_property": ["r²SCAN single point (12 atoms, 216 k-points, spin-polarised): 23 s on 4 vCPUs (Intel Xeon).", "NumPy and SciPy, dipolar sum over the spin density: 4 s on 4 vCPUs (Intel Xeon).", "r²SCAN single point with force-theorem magnetic anisotropy, continued from the converged state (12 atoms, 216 k-points, 1,728-point k-mesh for the non-self-consistent bands, spin-polarised): 3.9 min on 4 vCPUs (Intel Xeon).", "Together these used 17 vCPU-minutes."]}}